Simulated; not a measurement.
{"formula": "Rb", "space_group": "Im-3m", "property": "surface energy and work function", "of": {"face": "(2 1 1)", "termination": "half a plane of Rb, with Rb at 2.34 Å beneath it as cut"}, "method": {"name": "r²SCAN on a slab", "program": "dft"}, "notes": ["The cut leaves half of one plane on each side, and a face that ends in a whole plane can have very different values. The measurements needn't be of this ending.", "The cut breaks 9.9 Rb–Rb (4.97 Å) bonds per nm², for the two new faces together.", "The slab is bare and stoichiometric. A learned potential (PET-OMat) chose its cut and starting positions, from which r²SCAN relaxed it."], "caution": "Some of these results are doubtful; see the notes after them.", "values": {"surface_energy_J_per_m2": null, "work_function_eV": null}, "structure": {"cell": {"a": 5.744}, "sites": [["Rb", "2a", 0, 0, 0]], "relaxed_in": "r²SCAN", "starting_structure": "a measured one from the Crystallography Open Database", "slab": {"atoms": 14, "thickness_A": 16.4, "surface_cell": {"a": 4.97, "b": 16.25, "gamma": 90.0}}}, "measured": ["The measured work function is 2.16 eV, at 300 K, by Fowler's photoelectric method, on a polycrystal (Alchagirov et al., 2006).", "A measured value depends on the face, and on how clean and flat the surface was."], "ground_state": {"method": "r²SCAN", "program": "dft", "energy_above_hull_meV_per_atom": 0, "magnetic_order": "none"}, "notes_on_the_results": {"notes": ["More than 3.5 Å below the face, neighbouring atoms move 0.7 Å against each other as the slab relaxes, so it may no longer be a piece of this crystal. So its figures are unreliable, and none is given as a value.", "The remaining notes are on the crystal's structure and ground state.", "Its volume ends 7% larger than in the measured structure from which it began, which is beyond the usual error."], "on_the_method": {"known_error": "None applies, since it gives no value."}}, "run_times": {"this_property": ["The learned potential PET-OMat, first guess at the structure, which DFT may not use (1 atom): 12 s on 4 vCPUs (AMD EPYC).", "The learned potential PET-OMat, screening and relaxations of candidate slabs, 3 runs (at most 112 atoms): from 14 s (1 face) to 27 s (7 faces) on 16 vCPUs (AMD EPYC), summing to 58 s.", "r²SCAN relaxation in a fixed cell, 2 runs (cell with vacuum, 2 steps): 11 s (5 atoms, 49 k-points) and 13 s (4 atoms, 64 k-points) on 4 vCPUs (AMD EPYC).", "r²SCAN relaxation in a fixed cell, 3 runs (cell with vacuum): from 8 s (7 atoms, 40 k-points, 2 steps) to 27 s (10 atoms, 28 k-points, 7 steps) on 16 vCPUs (AMD EPYC), summing to 57 s.", "r²SCAN single point, 7 runs: from 14 s (1 atom, 1,936 k-points) to 34 s (2 atoms, 1,232 k-points) on 4 vCPUs (AMD EPYC), summing to 2.4 min.", "r²SCAN single point, 3 runs (cell with vacuum): from 10 s (7 atoms, 77 k-points) to 34 s (14 atoms, 44 k-points) on 16 vCPUs (AMD EPYC), summing to 59 s.", "Together these used 58 vCPU-minutes.", "These runs were for 5 cuts of its faces together."]}}